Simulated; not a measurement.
{"formula": "BaSeS3", "space_group": "Pnma", "property": "orbital make-up of the electronic states", "method": {"name": "r²SCAN+rVV10, with Löwdin's projections of the states", "program": "our DFT code", "known_error": "In our tests on 61 crystals, our DFT code and VASP agreed within 0.05 eV on a centre and 1 point on a share nine times in ten, but another choice of orbitals often changes a share by 10 to 60% of itself, and typically moves a centre by 0.1 eV, or by 0.3 for an early metal's d and 0.7 for a metal's p."}, "notes": ["Our DFT code projects the states on free atoms' orbitals, made orthogonal by Löwdin's method, and our own script averages over energy, so counts and shares are approximate.", "A shell's centre is the mean energy of the middle 80% of its filled states, over all its element's atoms, and its marks are the means around their 10% and 90% points. Its count includes its share of the bonds, so a formally empty shell has one too.", "Energies are from the valence-band top, and states are counted down to −17 eV. A shell may have gaps between its marks, so its centre is a mean and needn't be a level. Weight in a distant band can pull a mark far out, and the centre too.", "The shares of the highest filled and the lowest empty state are means over any states that are degenerate with them. Those within 0.3 eV can differ, since a flatter band nearby can outweigh that state.", "The rest of the states lies in shells that aren't named, such as most elements' outer s, or in no orbital, as between the atoms. Most metals' empty p shells aren't projected on, so their neighbours' counts and shares take in part of that weight.", "The empty d shell of Ba is projected on for the shares, and not for the counts.", "The d shell of Ba is wide enough to take in part of the neighbours' states, so its weight in the filled states can be too high.", "These states are calculated without spin–orbit coupling, which would split Ba 5p and Se 4p.", "The remaining notes are on the crystal's structure and ground state.", "The gap in r²SCAN+rVV10 is typically 20 to 30% too narrow, by our tests."], "structure": {"cell": {"a": 7.197, "b": 6.701, "c": 10.93}, "sites": [["Ba", "4c", 0.2473, 0.25, 0.0846], ["Se", "4c", 0.0056, 0.25, 0.7453], ["S", "4c", 0.142, 0.25, 0.5646], ["S", "8d", 0.1323, 0.5084, 0.8382]], "relaxed_in": "r²SCAN+rVV10", "starting_structure": "a calculated one from the Alexandria database"}, "values": {"filled_shells": {"Ba 5p": {"electrons_per_atom": 6.0, "centre_eV": -11.84, "lower_mark_eV": -12.6, "upper_mark_eV": -11.3}, "Se 4p": {"electrons_per_atom": 3.5, "centre_eV": null, "lower_mark_eV": null, "upper_mark_eV": -2.3}, "S 3p": {"electrons_per_atom": 4.8, "centre_eV": -1.79, "lower_mark_eV": -5.4, "upper_mark_eV": -0.4}}, "shares_within_0.3_eV_of_the_valence_band_top_percent": {"S 3p": 84, "Se 4p": 6, "Ba 5d": 4, "the rest": 6}, "shares_within_0.3_eV_of_the_conduction_band_bottom_percent": {"S 3p": 43, "Se 4p": 30, "Ba 5d": 8, "the rest": 19}, "shares_of_the_highest_filled_state_percent": {"S 3p": 79, "Se 4p": 8, "Ba 5d": 5, "the rest": 8}, "shares_of_the_lowest_empty_state_percent": {"S 3p": 45, "Se 4p": 30, "Ba 5d": 6, "the rest": 19}}, "ground_state": {"method": "r²SCAN+rVV10", "program": "our DFT code", "energy_above_hull_meV_per_atom": 35, "magnetic_order": "none"}, "notes_on_the_results": {"notes": ["Part of Se 4p lies far down, among the s bands, which pull its lower mark down to −12.3 eV, and can pull its centre too, which comes out at −5.47 eV, so neither is given as a value.", "The highest energy at which Ba 5p holds most of the states is −11.26 eV, and the next band begins 0.85 eV above that."]}, "run_times": {"this_property": ["Our DFT code, r²SCAN+rVV10 single point with density of states, 2 runs (20 atoms, 48 k-points, 360-point k-mesh for the density of states): 43 to 55 s each on 16 vCPUs (AMD EPYC).", "Of these, the runs added for the analysis of the shells (methods run: r²SCAN+rVV10) used 11 vCPU-minutes.", "Of these, the runs added for the analysis of the band edges (methods run: r²SCAN+rVV10) used 15 vCPU-minutes.", "A calculation may also rest on runs that weren't added for it."]}}